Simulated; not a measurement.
{"formula": "CaY2Pd3Al3", "space_group": "Amm2", "property": "orbital make-up of the electronic states", "method": {"name": "r²SCAN, with Löwdin's projections of the states", "program": "our DFT code", "known_error": "In our tests on 61 crystals, our DFT code and VASP agreed within 0.05 eV on a centre and 1 point on a share nine times in ten, but another choice of orbitals often changes a share by 10 to 60% of itself, and typically moves a centre by 0.1 eV, or by 0.3 for an early metal's d and 0.7 for a metal's p."}, "notes": ["Our DFT code projects the states on free atoms' orbitals, made orthogonal by Löwdin's method, and our own script averages over energy, so counts and shares are approximate.", "A shell's centre is the mean energy of the middle 80% of its filled states, over all its element's atoms, and its marks are the means around their 10% and 90% points. Its count includes its share of the bonds, so a formally empty shell has one too.", "Energies are from the Fermi level, and states are counted down to −12 eV, or −17 for Y 4d and Al 3p. A shell may have gaps between its marks, so its centre is a mean and needn't be a level. Weight in a distant band can pull a mark far out, and the centre too.", "Densities of states are of both spins, and are converged to about 5%, except beside narrow peaks and in dips. Those at the Fermi level are averaged over about 0.1 eV, so beside a steep edge they take in its tail.", "The rest of the states lies in shells that aren't named, such as most elements' outer s, or in no orbital, as between the atoms. Most metals' empty p shells aren't projected on, so their neighbours' counts and shares take in part of that weight.", "The empty d shell of Ca is projected on for the shares, and not for the counts.", "The d shells of Ca and Y are wide enough to take in part of the neighbours' states, so their weight in the filled states and at the Fermi level can be too high."], "structure": {"cell": {"a": 4.03, "b": 12.396, "c": 7.197}, "sites": [["Ca", "2a", 0, 0, 0], ["Y", "4d", 0, 0.2085, 0.3766], ["Pd", "2a", 0, 0, 0.588], ["Pd", "4e", 0.5, 0.1687, 0.0884], ["Al", "2b", 0.5, 0, 0.3507], ["Al", "4e", 0.5, 0.1192, 0.7]], "relaxed_in": "r²SCAN", "starting_structure": "a calculated one, made by putting other elements into a structure from the Materials Project or the Crystallography Open Database and relaxing it with the learned potential PET-OMat"}, "values": {"filled_shells": {"Y 4d": {"electrons_per_atom": 2.0, "centre_eV": -2.36, "lower_mark_eV": -5.1, "upper_mark_eV": -0.3}, "Pd 4d": {"electrons_per_atom": 9.3, "centre_eV": -3.62, "lower_mark_eV": -4.5, "upper_mark_eV": -2.7}, "Al 3p": {"electrons_per_atom": 2.3, "centre_eV": -2.53, "lower_mark_eV": -5.5, "upper_mark_eV": -0.3}}, "states_at_the_fermi_level_per_eV_per_atom": 0.58, "mean_states_per_eV_per_atom_in_ranges_from_the_fermi_level": {"−1.5 to 0 eV": 0.45, "−0.3 to 0 eV": 0.56, "0 to 0.3 eV": 0.66, "0 to 1.5 eV": 0.49}, "shares_at_the_fermi_level_percent": {"Al 3p": 37, "Y 4d": 32, "Pd 4d": 11, "Ca 3d": 7, "the rest": 13}, "states_at_the_fermi_level_per_eV_per_atom_of_its_element": {"Ca 3d": 0.39, "Y 4d": 0.83, "Pd 4d": 0.19, "Al 3p": 0.63}}, "ground_state": {"method": "r²SCAN", "program": "our DFT code", "energy_above_hull_meV_per_atom": 37, "magnetic_order": "none"}, "notes_on_the_results": {"notes": ["Within 1.5 eV of the Fermi level the density of states, per eV and atom and averaged over about 0.1 eV, is highest (0.69) at +0.25 eV. It stays above half of that from −1.13 to +0.97 eV. Within 1.5 eV of the Fermi level it is lowest (0.24) at −1.30 eV."]}, "run_times": {"this_property": ["Our DFT code, r²SCAN single point with density of states, 2 runs (9 atoms, 324 k-points, 1,936-point k-mesh for the density of states): 38 to 40 s each on 16 vCPUs (AMD EPYC).", "Of these, the runs added for the analysis of the shells (methods run: r²SCAN) used 11 vCPU-minutes.", "Of these, the runs added for the analysis of the Fermi level (methods run: r²SCAN) used 10 vCPU-minutes.", "A calculation may also rest on runs that weren't added for it."]}}